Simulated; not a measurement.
{"formula": "Cu2SnS3", "space_group": "Imm2", "property": "optical response and colour of a metal", "method": {"name": "r²SCAN", "program": "dft", "known_error": "In our tests on 21 metals, its reflectance near 633 nm missed the measured one by 4 percentage points in the median, but by 19 to 28 in copper, TiN and AuAl₂, and in an earlier test by 38 in VN."}, "notes": ["The spectrum is that of independent particles, without local fields or spin–orbit coupling. The free electrons' damping isn't calculated, but taken as 0.1 eV. The transitions between bands are smeared by 0.1 eV, and their lifetimes, which would smooth peaks and dips, are left out.", "A reflectance is a flat surface's at normal incidence, and the colour is that of its mirror reflection in daylight. They and ε are means over polarisations. The film is free-standing and has that mean ε, and the sunlight is AM1.5G. The sphere is far smaller than the wavelength, and a value for a range is a mean over photon energy. The dip is the lowest clear local minimum from 390 to 750 nm, and its place is only rough.", "r²SCAN puts the filled d bands of Cu too high, so any transitions from them begin too low, in a true metal by some tenths of an eV.", "The remaining notes are on the crystal's structure and ground state.", "r²SCAN puts Cu's and Ag's filled d levels too high, so such a compound's gap is typically 0.6 to 1.1 eV too narrow, and can close."], "caution": "Some of these results are doubtful; see the notes after them.", "values": {"unscreened_plasma_energy_of_free_electrons_eV": null, "polarisation_of_plasmon_and_onset": "none, as they are those of the mean ε", "lowest_plasmon_eV": null, "interband_onset_eV": null, "reflectance_percent": {"450 nm": 26, "550 nm": 26, "633 nm": 25, "650 nm": 27}, "permittivity_at_633_nm": {"ε1": 6.0, "ε2": 5.1}, "dip_in_reflectance": {"wavelength_nm": 610, "reflectance_percent": 25}, "interband_ε2": {"0.5 eV": 5.3, "0.75 eV": 5.9, "1 eV": 6.6, "1.25 eV": 6.4, "1.5 eV": 7.6, "2 eV": 4.8, "3 eV": 5.0, "5 eV": 7.8}, "colour_CIELAB": {"L*": 57, "a*": 0, "b*": -1, "C*": 1}, "sunlight_absorbed_by_an_opaque_piece_percent": 70, "daylight_through_a_10_nm_film_percent": 59, "width_of_hyperbolic_range_eV": 0.0, "absorption_of_a_small_sphere_in_water_um2_per_um3": {"400 to 700 nm": 8.9, "700 to 1350 nm": 4.9}, "mean_interband_ε2_from_800_to_2500_nm": 6.4}, "structure": {"cell": {"a": 3.877, "b": 11.489, "c": 5.384}, "sites": [["Cu", "4d", 0, 0.3289, 0], ["Sn", "2a", 0, 0, 0.0295], ["S", "2b", 0, 0.5, 0.2325], ["S", "4d", 0, 0.1761, 0.2736]], "relaxed_in": "r²SCAN", "starting_structure": "a calculated one from the Alexandria database"}, "ground_state": {"method": "r²SCAN", "program": "dft", "energy_above_hull_meV_per_atom": 19, "magnetic_order": "none"}, "notes_on_the_results": {"notes": ["In this method it is a semimetal, whose few free carriers depend on how the Fermi level is smeared. Their plasma energy comes out about 0.2 eV (0.3 along a, 0.2 along b and 0.2 along c), which is too rough to count as a value, and the plasmon gets none either.", "Up to 8 eV, the mean ε₂ of the transitions between bands has local peaks of 7.7 at 1.5 eV, 8.0 at 5.2 eV, 7.3 at 6.0 eV and 7.5 at 7.6 eV. It is already over 1 at 0.3 eV, the lowest energy that is looked at, so no onset is given.", "At 633 nm, depending on the polarisation, it reflects 25% along a, 28% along b and 23% along c, a contrast of 6 points by the unrounded values.", "Between 0.5 and 5 eV, a small sphere of it in water absorbs with its most prominent peak at 1.88 eV, where its cross-section for each volume is 9.7 μm² per μm³ and ε is 4.8 + 5.2i for the polarisation that absorbs most. By 5 eV that cross-section has risen further, to 35. The sphere's plasmon needs ε₁ near −3.5 and a small ε₂.", "From 7.42 eV to 7.81 eV, ε₁ is negative for one polarisation and positive for another. But to count as hyperbolic it has to be larger in size than ε₂ in both, and no such range is 0.05 eV wide. Within that stretch it comes nearest at 7.71 eV, where ε is −0.76 + 6.6i along a, 0.88 + 7.5i along b and −0.40 + 8.5i along c."]}, "run_times": {"this_property": ["r²SCAN single point with independent-particle optics (6 atoms, 480 k-points, 35 empty bands): 24 min on 4 vCPUs (AMD EPYC)."]}}